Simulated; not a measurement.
{"material": "A free film of monoclinic (P2₁/c) ZrO2 with (110) faces, 7 layers of cations thick, at its crystal's own lattice, bare", "series": ["A free film of monoclinic (P2₁/c) ZrO2 with (110) faces, at its crystal's own lattice, bare. What changes is the thickness.", "A free film of a compound in the phase monoclinic (P2₁/c) with (110) faces, 7 layers of cations thick, at its crystal's own lattice, bare. What changes is the compound.", "A free film of ZrO2 with faces that come from the fluorite cube's {110}, 7 layers of cations thick, at its crystal's own lattice, bare. What changes is the phase and its face."], "method": "Plane-wave PAW DFT in VASP 6.6.1, with static nuclei and a 600 eV cutoff, on a neutral periodic film of Zr14O28 with 14 Å of vacuum and a dipole correction. It was cut from the crystal's r²SCAN+rVV10 structure (indexed on a cell of 5.130, 5.234 and 5.291 Å at 90.0°, 99.1° and 90.0°), with a face of 5.291 × 7.328 Å at 96.4°. Energies are on a 2×1 k-mesh that is shifted off Γ. Levels are on a 2×2 one with Γ, which can miss a band's edge, and so are HSE06's energies, as differences from r²SCAN+rVV10's. One-shot HSE06 is HSE06's energy and levels on r²SCAN+rVV10's orbitals, without self-consistency. There is no vibrational energy, substrate or electrode. The learned potential PET-MAD, with an electrostatic term of ours, relaxed 484 arrangements of a face on 1 cut between the layers of cations, with the inside held, and then 18 whole films. With its steps, r²SCAN+rVV10 relaxed 2 structures, and this is the lowest that keeps the phase. The others ended +0.13 eV from it. No larger cell was searched, and no other phase unless the film fell into it. Every atom was free, with no symmetry. The other functionals' values are single points on that structure and on its crystal's. By our own marks, a film keeps its phase if at most a twentieth of its middle layers' bonds break, as few are new, and as vectors they lie within 0.42 Å of the crystal's on average. A bond that moves by over 1.2 Å counts as broken.", "known_errors": ["r²SCAN+rVV10's bare surface energies, as means over Wulff shapes, against 17 measured on oxides, nearly all by calorimetry on powders: 28% off on average (our mark is 25%), and 7 are too large in size; the changes between them are 79% off (mark 50%), and 37 of 49 go the right way. This missed our marks. The measurements disagree too: monoclinic ZrO2 has 3.45 J/m² by its heat of solution (Radha et al., 2009), and 1.93 by that of adsorbing water (Drazin and Castro, 2015).", "r²SCAN+rVV10's shifts of the outer atoms, against 18 from diffraction on TiO2, Al2O3, MgO and ZnO: 64% off on average (our mark is 40%), and 12 are too large in size; 16 of 18 have the right sign. This missed our marks.", "The crystals' ionisation energies in HSE06, one-shot or self-consistent, against 9 from photoemission on oxides and GaN: 7% off on average (our mark is 10%), and 3 are too large in size; the changes between them are 71% off (mark 50%), and 24 of 27 go the right way. This missed our marks.", "A search with twice the effort, from another seed, found a lower form, by over 0.02 J/m², in 0 of 40 bare films that keep their phase. The largest gain was 0.00 J/m², or 0% of their mean surface energy.", "The records give the forms so found, but a film with no such start may have missed as much.", "In PBEsol, Quantum ESPRESSO's energies for each area differ from VASP's by 1.1% on average, in 82 of our bare films.", "On average over the 319 of our bare ZrO2 films that had both, one-shot HSE06 differs from self-consistent HSE06 by 0.2% in the energy for each area, +0.05 eV (+0.6%) in the ionisation energy and +0.12 eV (+2.4%) in the gap."], "thickness_at_the_crystal's_density_nm": 1.27, "r²SCAN+rVV10_phase": "Of the 67 bonds that its middle has as cut, it has broken 0, and it has made 0 new. As vectors they lie 0.10 Å from the crystal's. The coordination there is 6.7. So it keeps its phase.", "energies": {"about": "The film's energy over that of its crystal, for the area of its two faces, so it's their mean.", "surface_energy_J_per_m2": {"r²SCAN+rVV10": 1.884, "r²SCAN": 1.661, "PBEsol": 1.567, "LDA": 1.797, "one-shot HSE06": 1.561, "HSE06": 1.56, "spread_as_percent_of_the_main_value": 17}, "the_compound's_usual_phase": "monoclinic (P2₁/c)", "the_film's_energy_over_that_phase's_crystal_meV_per_cation": {"r²SCAN+rVV10": 647.3, "r²SCAN": 570.7, "PBEsol": 538.4, "LDA": 617.3, "one-shot HSE06": 536.4, "HSE06": 535.9}}, "r²SCAN+rVV10_stress": {"about": "The film's stress beyond its crystal's, as the mean of its two faces. It's positive where a face would shrink, and x is along the cell's first axis.", "surface_stress_N_per_m": {"xx": -0.61, "yy": 4.17, "xy": 0.07}}, "levels_eV": {"the_top's_vacuum_over_the_bottom's": {"r²SCAN+rVV10": 0.07, "r²SCAN": 0.07, "PBEsol": 0.07, "LDA": 0.06, "HSE06": 0.06}, "about_the_edges": "Against the vacuum beside each face. The film's own edges are its last filled and first empty levels, wherever in the film they lie. The crystal's edges are those of the bulk, placed by the mean potential at the middle layers' cations, so they leave out surface states and confinement.", "the_film's_own_edges": {"r²SCAN+rVV10": {"top": {"ionisation_energy": 5.71, "electron_affinity": 1.9}, "bottom": {"ionisation_energy": 5.65, "electron_affinity": 1.84}, "gap": 3.81}, "one-shot HSE06": {"top": {"ionisation_energy": 6.48, "electron_affinity": 1.51}, "bottom": {"ionisation_energy": 6.41, "electron_affinity": 1.45}, "gap": 4.96}, "HSE06": {"top": {"ionisation_energy": 6.4, "electron_affinity": 1.58}, "bottom": {"ionisation_energy": 6.34, "electron_affinity": 1.52}, "gap": 4.82}}, "the_crystal's_edges": {"r²SCAN+rVV10": {"top": {"ionisation_energy": 6.18, "electron_affinity": 2.03}, "bottom": {"ionisation_energy": 6.11, "electron_affinity": 1.97}, "gap": 4.15}, "one-shot HSE06": {"top": {"ionisation_energy": 6.91, "electron_affinity": 1.6}, "bottom": {"ionisation_energy": 6.85, "electron_affinity": 1.53}, "gap": 5.31}, "HSE06": {"top": {"ionisation_energy": 6.83, "electron_affinity": 1.61}, "bottom": {"ionisation_energy": 6.77, "electron_affinity": 1.55}, "gap": 5.22}}}, "r²SCAN+rVV10_structure": {"about": "Coordinations are Hoppe's effective ones, with their weighted bond lengths. An anion's charge is Bader's, with its hydrogens'. A face's anions are those down to 1.2 Å under its outer layer of cations.", "space_group_within_0.05_A": "P1", "its_cut_leaves_two_like_faces": false, "the_crystal": {"coordination": 6.7, "bond_A": 2.143, "bader_charge_e": 2.67, "anions": ["4 O on 3 cations at 2.10 Å, -1.31 e", "4 O on 4 cations at 2.21 Å, -1.36 e"]}, "layers_of_cations_from_the_top": {"coordination": [4.5, 6.6, 6.7, 6.6, 6.7, 6.5, 5.3], "bond_A": [2.051, 2.154, 2.143, 2.142, 2.136, 2.138, 2.079], "bader_charge_e": [2.58, 2.66, 2.68, 2.67, 2.67, 2.65, 2.6]}, "spacings_between_them_A": [1.85, 1.662, 2.086, 1.492, 2.252, 1.284], "their_changes_from_the_crystal's_percent": [-12.7, 9.4, -1.6, -1.8, 6.3, -15.5], "each_face's_anions_and_any_foreign_ones_inside": {"top": ["2 O on 2 cations at 2.02 Å, -1.26 e", "2 O on 3 cations at 2.18 Å, -1.34 e"], "bottom": ["1 O on 2 cations at 1.99 Å, -1.25 e", "4 O on 3 cations at 2.12 Å, -1.32 e"]}, "cell_A": [[5.291, 0.0, 0.0], [-0.814, 7.283, 0.0], [0.0, 0.0, 25.8]], "fractional_positions": {"O": "0.7130 0.2196 0.7292; 0.9083 0.7344 0.6970; 0.4336 0.7440 0.6948; 0.2737 0.3639 0.6936; 0.9765 0.0438 0.6381; 0.4707 0.0336 0.6372; 0.6541 0.4109 0.6313; 0.1562 0.5311 0.6034; 0.8182 0.7561 0.5854; 0.3358 0.8581 0.5567; 0.9866 0.2406 0.5531; 0.4906 0.2555 0.5498; 0.5591 0.5543 0.4961; 0.0588 0.5584 0.4947; 0.7054 0.9454 0.4912; 0.2182 0.0423 0.4653; 0.9139 0.2794 0.4391; 0.4288 0.3633 0.4147; 0.0621 0.7580 0.4123; 0.5660 0.7724 0.4087; 0.6495 0.0752 0.3567; 0.1420 0.0620 0.3523; 0.7665 0.4884 0.3493; 0.2782 0.5504 0.3287; 0.0245 0.7935 0.2841; 0.5460 0.8784 0.2767; 0.1431 0.2743 0.2731; 0.6693 0.2884 0.2708", "Zr": "0.6255 0.4756 0.7033; 0.7078 0.9719 0.6955; 0.1740 0.7877 0.6351; 0.2570 0.2745 0.6203; 0.7026 0.0093 0.5676; 0.8005 0.4908 0.5589; 0.2578 0.3146 0.4852; 0.3351 0.7906 0.4796; 0.7835 0.5318 0.4283; 0.8751 0.0017 0.4209; 0.3473 0.8305 0.3408; 0.4216 0.2998 0.3338; 0.8650 0.0469 0.2901; 0.9567 0.5070 0.2849"}}, "run_times": ["a crystal's r²SCAN+rVV10 relaxation in VASP, with steps from PET-MAD (12 atoms): 274 s on 16 vCPUs (AMD EPYC).", "a search of the faces with the learned potential PET-MAD, 2 runs (42 atoms): 166 to 433 s each on 16 vCPUs (AMD EPYC, Intel Xeon).", "a film's r²SCAN+rVV10 relaxation in VASP, with steps from PET-MAD, 2 runs (42 atoms): 312 to 395 s each on 16 vCPUs (AMD EPYC).", "a film's single points in VASP, in r²SCAN+rVV10, r²SCAN, PBEsol and the LDA, with Bader's charges by critic2 (42 atoms): 675 s on 16 vCPUs (AMD EPYC).", "a film's one-shot HSE06 single point in VASP, after one in r²SCAN+rVV10 (42 atoms): 558 s on 16 vCPUs (Intel Xeon).", "a film's HSE06 single point in VASP, after one in r²SCAN+rVV10 (42 atoms): 3,848 s on 32 vCPUs (AMD EPYC).", "a crystal's single points in VASP, in r²SCAN+rVV10, r²SCAN, PBEsol and the LDA, with Bader's charges by critic2 (12 atoms): 163 s on 8 vCPUs (Intel Xeon).", "a crystal's one-shot HSE06 single point in VASP, after one in r²SCAN+rVV10, 2 runs (12 atoms): 160 to 197 s each on 8 vCPUs (AMD EPYC, Intel Xeon).", "a crystal's HSE06 single point in VASP, after one in r²SCAN+rVV10, 2 runs (12 atoms): 1,028 to 1,148 s each on 32 vCPUs (AMD EPYC).", "a crystal's single points in VASP, in r²SCAN+rVV10, r²SCAN, PBEsol and the LDA, with Bader's charges by critic2 (12 atoms): 179 s on 16 vCPUs (AMD EPYC)."]}